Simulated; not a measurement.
{"reaction": "GeH3(NEt2) → GeH3(NHEt) + C2H4", "what": "Loss of an alkene from NEt2 in (diethylamino)germane, in the gas", "ligands": {"NEt2": "diethylamido", "NHEt": "ethylamido"}, "about": "Each species is calculated as one uncharged molecule in vacuum, in its lowest form found, whatever its form in a real solid, liquid or vapour. Molecules are chosen to fill series, and some have never been made.", "series": ["Loss of an alkene from NEt2 in MH3(NEt2), in the gas", "Loss of an alkene from X in GeH3X, in the gas", "Loss of an alkene from NEt2 in Ge(NEt2)Z3, in the gas"], "method": {"program": "The DFT code, in Gaussian basis sets, with all electrons and scalar relativity (X2C).", "structures": "Shapes, conformers and spins were searched with the learned potential OrbMol-v2. The lowest few of each spin were then relaxed in PBE0-D3(BJ), which also gave the harmonic vibrations. That used x2c-TZVPPall on C and H, and the energies' basis on other atoms.", "energies": "Single points on those structures, each with a search for lower electronic states, in x2c-TZVPPall (quadruple zeta from K on) with added diffuse functions, and with no counterpoise correction. Open shells are unrestricted, and so is a singlet where that lowers it. Each species has the spin that is lowest in ωB97M-V, which is the main method. ωB97M(2) is a double hybrid.", "CCSD(T)": "On restricted Hartree–Fock orbitals, in x2c-TZVPPall, plus MP2's change on going to x2c-QZVPPall with added diffuse functions. Hf to Hg instead have cc-pwCVTZ-PP and cc-pwCVQZ-PP, with core potentials. The valence is correlated, with any shells just under it, and the rest is frozen. It isn't extrapolated to a complete basis.", "thermal_terms": "An ideal gas at 1 bar, of rigid rotors with PBE0-D3(BJ)'s unscaled harmonic vibrations. The entropy of modes under about 100 cm⁻¹ is damped by Grimme's formula. Only one conformer counts, so entropies and free energies of floppy molecules are rough. All the methods share these terms, and the spin–orbit shift.", "charges_and_bond_orders": "Intrinsic charges and spin populations come from the DFT code's own form of intrinsic atomic orbitals, and bond orders are Wiberg–Mayer indices in similar orbitals.", "spin_orbit_coupling": "Only degenerate radicals' first-order lowering is counted, from their PBE0 orbitals, or for a free atom from the DFT code's built-in PBE atom."}, "check_against_measurements": "This kind of step is unchecked, as the check had no such case. On 16 measured enthalpies of reductive elimination (of H2, CH4, SiH4 or a halogen, mostly from groups 13 and 14), ωB97M-V is off by a mean of 11 kJ/mol (3.7%), and passes the marks that were set beforehand.", "check_of_the_search": "Of 139 random reactions that were searched again, with 2.5 times the effort and other random starts, 0 of 263 species and 2 of 32 saddles came out over 4 kJ/mol lower. The largest fall in a barrier was 41 kJ/mol (13%). The reaction enthalpies moved by a mean of 0.1 kJ/mol (0.04%). That leaves out 1 whose repeat hadn't ended.", "products_less_reactants": {"enthalpy_at_298_K_kJ_per_mol": {"ωB97M-V": 72.9, "PBE0-D3(BJ)": 85.4, "r²SCAN-D4": 76.5, "ωB97M(2)": 74.6, "CCSD(T)": 69.9}, "agreement": "The 5 values agree on its sign. They span 16 kJ/mol, or 21% of ωB97M-V's.", "its_parts_kJ_per_mol": {"ωB97M-V electronic energy": 83.2, "spin–orbit shift": 0.0, "PBE0-D3(BJ) zero-point energy": -14.0, "heating to 298 K": 3.7}, "PBE0-D3(BJ)_entropy_at_298_K_J_per_mol_K": 166, "ωB97M-V_Gibbs_energy_at_1_bar_kJ_per_mol": {"298 K": 23, "500 K": -11, "700 K": -45}, "D3(BJ)_dispersion's_part_of_PBE0's_value_kJ_per_mol": 13.6}, "barrier": {"path": "One step, in the reactant's spin, in which a hydrogen moves from the alkyl group's second carbon to the ligand's donor atom, whose bond to that group breaks. No other mechanism was searched, and one may be faster.", "search": "It's the lowest found in 24 tries with the learned potential OrbMol-v2, refined in PBE0-D3(BJ). Only the potential's own saddle, which lies close by, was followed downhill to both sides.", "check_against_measurements": "This kind of step is unchecked, as the check had no such case. A check on 9 measured activation energies (of β-hydride elimination from alkyls of B, Al and Ga, and of the decay of SiH4, Si2H6 and GeH4) missed its marks, as only 5 gave a saddle in PBE0. With ωB97M-V added for such saddles, 9 of the same cases give one, and ωB97M-V is off by a mean of 10 kJ/mol (6.3%), and most on Si2H6, whose saddle lies under its products. Its changes between like molecules are 83% off, and too few are clear for a verdict.", "from_the_separate_reactants_to_the_saddle_without_tunnelling": {"enthalpy_at_298_K_kJ_per_mol": {"ωB97M-V": 267.2, "PBE0-D3(BJ)": 259.8, "r²SCAN-D4": 253.6, "ωB97M(2)": 267.9, "CCSD(T)": 266.5}, "agreement": "The 5 values agree on its sign. They span 14 kJ/mol, or 5% of ωB97M-V's.", "its_parts_kJ_per_mol": {"ωB97M-V electronic energy": 283.0, "spin–orbit shift": 0.0, "PBE0-D3(BJ) zero-point energy": -15.7, "heating to 298 K": -0.1}, "PBE0-D3(BJ)_entropy_at_298_K_J_per_mol_K": -1, "ωB97M-V_Gibbs_energy_at_1_bar_kJ_per_mol": {"298 K": 268, "500 K": 268, "700 K": 268}, "D3(BJ)_dispersion's_part_of_PBE0's_value_kJ_per_mol": -0.8}, "saddle_in_PBE0-D3(BJ)": {"imaginary_wavenumber_cm⁻¹": 1012, "breaking": [{"bond": "C–H", "length_Å": 1.73, "order": 0.28}, {"bond": "N–C", "length_Å": 1.567, "order": 0.84}], "forming": [{"bond": "N–H", "length_Å": 1.139, "order": 0.58}], "moving_hydrogen's_intrinsic_charge_e": 0.28, "centre's_intrinsic_charge_e": 0.57, "atoms_Å": "Ge 0.000 0.000 0.000; H -0.569 -0.082 -1.407; H 1.230 0.902 0.062; H -1.053 0.438 1.007; C 0.587 -1.482 2.893; C 1.306 -1.966 1.653; N 0.525 -1.783 0.415; C 1.153 -2.602 -0.765; C 0.344 -3.842 -0.697; H 0.450 -0.399 2.899; H -0.394 -1.951 2.980; H 1.166 -1.745 3.780; H 1.486 -3.044 1.722; H 2.274 -1.471 1.540; H 2.222 -2.681 -0.554; H 1.020 -1.998 -1.666; H -0.278 -4.027 -1.571; H -0.238 -2.628 0.389; H 0.882 -4.737 -0.395"}}, "rates": {"method": "Transition-state theory for this one path, with no tunnelling or recrossing. It's capped where the step or its reverse would outrun the collisions of hard spheres 5 Å across. It's the forward rate alone, in the high-pressure limit, so a small molecule at a reactor's pressure can be far slower, and a surface far faster. The rates aren't checked against measurements, and an error of 10 kJ/mol changes one 8-fold at 300 °C. The methods share their entropies, whose error can be tenfold too, and isn't in the spread.", "200 °C": {"log10_of_the_rate_per_s": {"ωB97M-V": -16.6, "PBE0-D3(BJ)": -15.8, "r²SCAN-D4": -15.1, "ωB97M(2)": -16.7, "CCSD(T)": -16.5}, "spread_across_methods_in_powers_of_ten": 1.6, "in_ωB97M-V": {"set_by": "the saddle", "ΔH_kJ_per_mol": 268, "log10_of_the_prefactor_of_exp(−ΔH/RT)_per_s": 13.0}}, "300 °C": {"log10_of_the_rate_per_s": {"ωB97M-V": -11.3, "PBE0-D3(BJ)": -10.7, "r²SCAN-D4": -10.1, "ωB97M(2)": -11.4, "CCSD(T)": -11.3}, "spread_across_methods_in_powers_of_ten": 1.3, "in_ωB97M-V": {"set_by": "the saddle", "ΔH_kJ_per_mol": 268, "log10_of_the_prefactor_of_exp(−ΔH/RT)_per_s": 13.1}}, "400 °C": {"log10_of_the_rate_per_s": {"ωB97M-V": -7.7, "PBE0-D3(BJ)": -7.1, "r²SCAN-D4": -6.6, "ωB97M(2)": -7.7, "CCSD(T)": -7.6}, "spread_across_methods_in_powers_of_ten": 1.1, "in_ωB97M-V": {"set_by": "the saddle", "ΔH_kJ_per_mol": 268, "log10_of_the_prefactor_of_exp(−ΔH/RT)_per_s": 13.1}}}, "species": [{"species": "GeH3(NEt2)", "name": "(diethylamino)germane", "formula": "C4H13GeN", "spin": "singlet", "starts_relaxed": {"by the learned potential": 32, "by DFT, until clearly higher": 3}, "in_PBE0-D3(BJ)": {"bonds_to_the_centre": [{"ligand": "H", "count": 2, "distances_Å": {"Ge–H": 1.527}, "bond_order": 0.96, "relaxed_force_constant_N_per_m": 270, "ligand's_intrinsic_charge_e": -0.09}, {"ligand": "H", "count": 1, "distances_Å": {"Ge–H": 1.54}, "bond_order": 0.92, "relaxed_force_constant_N_per_m": 251, "ligand's_intrinsic_charge_e": -0.12}, {"ligand": "NEt2", "count": 1, "distances_Å": {"Ge–N": 1.84}, "bond_order": 0.88, "relaxed_force_constant_N_per_m": 317, "ligand's_intrinsic_charge_e": -0.3}], "angles_degrees": {"H–Ge–H": [108, 110], "H–Ge–N": [106, 110, 113]}, "centre's_charge_e": {"intrinsic": 0.6, "Bader": 1.59}, "dipole_moment_D": 0.65, "highest_filled_level_eV": -6.12, "orbital_gap_eV": 5.89, "zero_point_energy_kJ_per_mol": 426.0, "entropy_at_298_K_J_per_mol_K": 396, "strongest_harmonic_infrared_bands_[cm⁻¹,km/mol]": [[848, 166], [2084, 142], [2156, 219], [2949, 69], [3115, 71]], "atoms_Å": "Ge 0.000 0.000 0.000; H -0.654 -0.087 -1.378; H 1.057 1.120 0.009; H -1.046 0.317 1.066; C 1.079 -1.275 2.728; C 1.650 -1.798 1.425; N 0.729 -1.660 0.314; C 1.114 -2.419 -0.862; C 2.374 -1.949 -1.579; H 0.925 -0.193 2.699; H 0.120 -1.746 2.947; H 1.766 -1.480 3.550; H 1.870 -2.867 1.536; H 2.618 -1.305 1.239; H 0.276 -2.409 -1.564; H 1.243 -3.465 -0.555; H 3.247 -1.985 -0.926; H 2.263 -0.922 -1.935; H 2.581 -2.582 -2.445"}}, {"species": "GeH3(NHEt)", "name": "(ethylamino)germane", "formula": "C2H9GeN", "spin": "singlet", "starts_relaxed": {"by the learned potential": 24, "by DFT, until clearly higher": 3}, "in_PBE0-D3(BJ)": {"bonds_to_the_centre": [{"ligand": "H", "count": 2, "distances_Å": {"Ge–H": 1.528}, "bond_order": 0.95, "relaxed_force_constant_N_per_m": 269, "ligand's_intrinsic_charge_e": -0.1}, {"ligand": "H", "count": 1, "distances_Å": {"Ge–H": 1.541}, "bond_order": 0.91, "relaxed_force_constant_N_per_m": 252, "ligand's_intrinsic_charge_e": -0.13}, {"ligand": "NHEt", "count": 1, "distances_Å": {"Ge–N": 1.834}, "bond_order": 0.91, "relaxed_force_constant_N_per_m": 324, "ligand's_intrinsic_charge_e": -0.32}], "angles_degrees": {"H–Ge–H": [109, 110, 112], "H–Ge–N": [107, 113]}, "centre's_charge_e": {"intrinsic": 0.63, "Bader": 1.6}, "dipole_moment_D": 0.84, "highest_filled_level_eV": -6.67, "orbital_gap_eV": 6.44, "zero_point_energy_kJ_per_mol": 277.9, "entropy_at_298_K_J_per_mol_K": 343, "strongest_harmonic_infrared_bands_[cm⁻¹,km/mol]": [[848, 140], [1155, 76], [2085, 166], [2152, 87], [2163, 130]], "atoms_Å": "Ge 0.000 0.000 0.000; H 0.159 -1.221 -0.904; H -1.284 -0.076 0.822; H -0.023 1.263 -0.882; C 3.794 -0.120 1.705; C 2.743 0.126 0.641; N 1.403 -0.023 1.181; H 3.701 0.607 2.517; H 4.800 -0.027 1.291; H 3.680 -1.118 2.131; H 2.915 1.113 0.183; H 2.864 -0.608 -0.163; H 1.256 0.593 1.969"}}, {"species": "C2H4", "name": "ethylene", "formula": "C2H4", "smiles": "C=C", "spin": "singlet"}], "run_times": ["search over shapes, conformers and spins, with the learned potential OrbMol-v2, 3 runs (6 to 19 atoms): 14 to 123 s each on 4 vCPUs (AMD EPYC).", "PBE0-D3(BJ) relaxations and vibrations, in the DFT code (19 atoms): 231 s on 8 vCPUs (AMD EPYC).", "single points in four functionals, with PBE0's charges and bond orders, in the DFT code, 2 runs (19 atoms): 102 to 115 s each on 8 vCPUs (AMD EPYC).", "PBE0-D3(BJ) relaxations and vibrations, in the DFT code, 2 runs (6 to 13 atoms): 10 to 165 s each on 4 vCPUs (AMD EPYC).", "single points in four functionals, with PBE0's charges and bond orders, in the DFT code, 2 runs (6 to 13 atoms): 17 to 92 s each on 4 vCPUs (AMD EPYC).", "CCSD(T) in a triple-zeta basis, and MP2 in a quadruple-zeta one, in the DFT code, 3 runs (13 to 19 atoms): 43 to 245 s each on 16 vCPUs (AMD EPYC).", "CCSD(T) in a triple-zeta basis, and MP2 in a quadruple-zeta one, in the DFT code (6 atoms): 5 s on 4 vCPUs (AMD EPYC).", "search for the saddle point, with the learned potential OrbMol-v2 (19 atoms): 278 s on 4 vCPUs (AMD EPYC).", "PBE0-D3(BJ) saddle search and vibrations, in the DFT code (19 atoms): 135 s on 8 vCPUs (AMD EPYC)."]}